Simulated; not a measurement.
{"formula": "BaLa2Cr2TiO9", "space_group": "Cmmm", "property": "lattice thermal conductivity", "of": {"temperature_K": 300}, "method": {"name": "harmonic phonons by finite displacements in r²SCAN+U", "program": "Our DFT code for the forces and phonopy 4.13 for the interpolation, with our own scripts for the force constants and sums", "known_error": "In our tests of r²SCAN, 11 of 136 crystals with a measured structure had an imaginary mode, and in 7 crystals whose lowest mode was at 20i to 73i cm⁻¹, VASP's lay within 9 cm⁻¹ of it."}, "notes": ["Wavevectors q are in the reciprocal axes of the conventional cell. After ≡ comes the shortest equivalent one.", "The remaining notes are on the crystal's structure and ground state.", "In our tests on oxides, the gap in r²SCAN with a U missed measured ones by 0.5 eV on average, and was about as often too wide as too narrow.", "r²SCAN+U can choose the wrong magnetic order, or give one to a crystal that really has none."], "structure": {"cell": {"a": 5.571, "b": 16.546, "c": 3.916}, "sites": [["Ba", "2a", 0, 0, 0], ["La", "4i", 0, 0.329, 0], ["Cr", "4j", 0, 0.1672, 0.5], ["Ti", "2c", 0.5, 0, 0.5], ["O", "2b", 0.5, 0, 0], ["O", "4f", 0.25, 0.25, 0.5], ["O", "4i", 0, 0.1738, 0], ["O", "8q", 0.2375, 0.4135, 0.5]], "relaxed_in": "r²SCAN+U (U = 1 eV on Cr and 1.4 eV on Ti)", "starting_structure": "a calculated one from the Materials Project"}, "values": {"conductivity_W_per_m_K": null}, "ground_state": {"method": "r²SCAN+U", "program": "our DFT code", "energy_above_hull_meV_per_atom": 19, "magnetic_order": "antiferromagnetic"}, "notes_on_the_results": {"notes": ["No conductivity was calculated, since the Boltzmann equation needs every phonon to be real.", "There are imaginary modes at 4 of the 6 wavevectors that were calculated. The lowest calculated mode is 152i cm⁻¹ at q = (1, 0, 1/2) ≡ (0, 1, 1/2). It has 99% of its kinetic energy on O. O moves furthest. So the crystal would distort at 0 K, unless zero-point motion prevents it. Heat can make such a structure stable, which harmonic phonons can't show."]}, "run_times": {"this_property": ["Our DFT code, r²SCAN+U single point, 75 runs (spin-polarised): from 24 s (30 atoms, 72 k-points) to 2.4 min (60 atoms, 36 k-points) on 16 vCPUs (AMD EPYC), summing to 1.9 h.", "Our DFT code, PBEsol+U single point (30 atoms, 24 k-points, spin-polarised): 23 s on 4 vCPUs (AMD EPYC).", "Our DFT code, PBEsol+U single point (30 atoms, 120 k-points, spin-polarised): 20 s on 16 vCPUs (AMD EPYC).", "Our DFT code, PBEsol+U relaxation (30 atoms, 24 k-points, spin-polarised, 8 steps): 17 s on 16 vCPUs (AMD EPYC).", "Our DFT code, PBEsol+U single point with band energies, 2 runs (30 atoms, 120 k-points, spin-polarised): 24 s (bands at 15 k-points) and 34 s (bands at 52 k-points) on 16 vCPUs (AMD EPYC).", "Our DFT code, PBEsol+U DFPT permittivity and Born charges with their ground state (30 atoms, 48 k-points, further k-points of its own for the field's response, spin-polarised): 2.8 min on 16 vCPUs (AMD EPYC).", "phonopy, phonon spectrum and thermal properties from given force constants (15 atoms): 11 s on 4 vCPUs (Intel Xeon).", "phonopy, phonon density of states from given force constants (15 atoms): 4 s on 4 vCPUs (Intel Xeon).", "Together these used 32 vCPU-hours."]}}